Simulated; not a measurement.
{"film": "W", "face": "W(110)", "precursor": "WCl6", "co_reactants": ["HCHO"], "about": "A calculated cycle of thermal atomic layer deposition (ALD), in growth on one face of the film itself, so it says nothing of nucleation on another material. Its values are calculated, and use a measurement only where they say so. The precursor and the process may never have been tried, and volatility wasn't calculated. * marks an adsorbed species, (g) a gas and (s) a solid. Formulas show which atoms are joined, and no multiple bonds.", "caveat": "In rev-vdW-DF2's tests of this slab with Cl, CO and an adatom, a finer k-mesh than the energies' moved an energy of adsorption by up to 0.04 eV (2.1%), a wider cell (where the site was the same) by 0.010 eV (0.5%), and more held layers by 0.02 eV (0.8%), where the percentages are of those energies' mean size.", "series": ["Thermal ALD on W(110) with HCHO, in which the metal's precursor changes", "Thermal ALD on W(110) from WCl6, in which the co-reactant changes", "Thermal ALD from WCl6 and HCHO, in which the film or its face changes"], "conditions": "WCl6 at 10 Pa for 2 s, then HCHO at 100 Pa for 10 s, each followed by 5 s in vacuum.", "method": {"slab": "The slab was cut from the crystal at rev-vdW-DF2's lattice (a = 3.172 Å), and is 6.7 Å thick, with its lowest 50% of atoms held.", "dft": "Plane-wave PAW DFT in our DFT code. Each adsorbed fragment and each step was calculated alone on a slab about 11 to 14 Å wide. Learned potentials proposed poses and paths, and rev-vdW-DF2 gave the structures and the adsorbates' harmonic vibrations. r²SCAN+rVV10, optB88-vdW and RPBE are single points on those. optB88-vdW is close kin to rev-vdW-DF2, so their agreement shows little. RPBE has no dispersion, and can leave a molecule unbound on those structures, which acts as a false barrier to its landing, so its kinetics means little for bulky precursors.", "network": "The steps were listed by rule: the loss of each ligand, the scissions of small fragments, chosen transfers of H and of ligands, and the ways to volatile products. A step outside that list may be faster. A metal complex or silane that any of our cycles doses is taken only in the pose in which it lands, even where a step makes it on the face. Some have a form that is lower by 0.2 to about 2 eV, so such a step can be far too slow. No step here joins C* to C2*, which can matter. ", "rates": "Harmonic transition-state theory, on the adsorbates' own modes less a saddle's lowest, with those under 50 cm⁻¹ raised to that, and ideal gases with their full entropy. There's no tunnelling, and equivalent paths count once. Diffusion and a molecule's landing in its adsorbed state are assumed to have no barrier. An atom joins or leaves a solid, with no barrier, as a bare adatom. On a flat face a lone one usually lies well above the solid, so the last ligand may leave more easily at a real step or island. A metal atom can also do so with one of the face's O, as at a kink, and in a further run with one halogen. Either can give etching, which may or may not be real. Where DFT's layers of a compound film's own elements, or of Al or Zn, gather into islands, atoms also pass straight between those and the solids, which can speed etching as well as growth, though a step's values are a lone adatom's. Other atoms first have to leave theirs.", "simulation": "Our own mean-field rate equations, with 15 sites a nm² and nothing fitted to measurements, ran from the clean face for up to 100 cycles. Residues can go on building up for thousands, so even a growth that isn't marked as still changing may later fall, or stop. By-products never return, one with a metal, Si or B but no C or H leaves no faster than its vapour pressure in that functional allows (where it isn't also a reactant, and the calculated solids and 100 Pa of O2 can make it up; RPBE's is often many powers of ten above the others', and can give false etching), and the face keeps its structure. In a cycle, residues stay on top and block the face, and a solid that their chemical potentials favour is only noted. The precursor was also run by itself, on the steps that all its cycles on this face share, and once more with its metal's carbides, nitrides, oxides and phosphides free to grow and one atomic layer of the film within reach. Any carbon of its own can also become graphite, with no barrier, in a third such run, and in no other. In those three its own O, and its N except on a nitride, are crowded as its other fragments are. No other solid has a surface of its own, so the model can miss the growth of an oxide that ends a real window. The cycles ended sooner only where they repeated exactly, or were very slow to integrate. Any others are marked as still changing if their deposit varied by over 5% plus 0.005 atoms a nm² in the last 30, unless they swing. A swing's mean can depend on the time steps. Bare foreign adatoms that are under 1e-20 a site name no solid, unless the face also holds islands of them, or bare carbon chains.", "crowding": "A fragment's binding weakens as in DFT's layers of it, or of one with the same two or more atoms other than H, and steeply beyond the densest, which a small cell can make too sharp for a large ligand. Any other, and NH3, is raised by the layer's spreading pressure times its van der Waals footprint, and if it's volatile by at most its binding. Any attraction in DFT's layers is left out, unless single atoms gather into islands. A gas with a calculated vapour pressure counts as volatile above 1e-4 Pa, a sharp switch that can itself start or stop the growth. Only this cycle's own layers lend their curves, so another cycle on this face may crowd the same fragment differently. A molecule that may lie on top of the layer takes almost no room, so one that evaporates slowly can pile up past a layer. A metal complex's saddle is raised as its reactants are, and any other by the mean of its two sides. There are no hydrogen bonds between unlike species, so NH3 and H2O are hindered too much. In 5678 of our rev-vdW-DF2 calculations of a fragment or a saddle in a layer of another, made after this rule was chosen, the mean rise was 0.52 eV, and 0.80 eV by this rule, whose mean error was 0.50 eV (77% of the rises' mean size). 40% of those layers were of O, CO, Cl or F, and 75% on pure metals. A full layer can jam, since a step's products need their whole size in it, which can give a false lack of growth. Growth can be very sensitive to those sizes: making one residue 7% smaller cut one cycle's a hundredfold, and giving fragments that differ only in H their own sizes, in place of one, moved some onsets by over 200 K, in several functionals alike. The model also assumes that H crowds only H, that bare metal atoms crowd only each other, that a co-reactant's own O, N, halogen, Si, B, Al or Zn species crowd only each other (but for O beside a halide or oxide precursor), and that all the rest crowd each other. In DFT's layers those groups do crowd each other. The assumption stands in for a real layer's defects and for reactions on top of it, so the groups' amounts can add up to more than a real face holds. One further run has a single group."}, "checks_against_measurements": ["This model missed our pass mark against published processes (70% of each outcome right, and temperatures within 50 K, better than guessing their median and 75% in order). So did an earlier version, whose cases guided its changes. It ran at its own doses, on flat faces, and is fitted to no case, but wasn't built blind to any. Growth counted, self-limited or not, at any temperature that the paper tried, unless one foreign solid stayed favoured. The figures are rev-vdW-DF2's. Its new cases are too few for a pass. Of 6 processes that grew the metal, it grew it in 3, but all of those are just old cases with one more dose. In 6 that grew an oxide or a nitride, it grew no metal, but nothing else either. For 7 precursors, its temperatures of decomposition were a mean 219 K from the published ones (42% of the absolute temperature; +162 K with its sign), or 120 K (23%; +40 K) if their carbon can become graphite, against 85 K for guessing their median. Many of the published ones are only upper bounds, and one is disputed. On the old cases, which are no test of the changes, it grew the metal in 19 of the 24 that did (RPBE in 4, and rev-vdW-DF2 in 2 if every adsorbate crowds every other), and wrongly in 3 of the 11 that didn't. It was off by 78 K (16%; +58 K) in 18 lowest reported temperatures of growth, against 47 K for guessing, and by 267 K (50%; +255 K) in 8 of decomposition, or 126 K (24%; +37 K) with graphite, against 86 K. Temperatures outside 50 to 650 °C count as those ends, and without graphite 9 of the 15 precursors didn't decompose below 650 °C. Most of the processes that grew the metal burn the ligands of Ru, Rh or Ir, and none confirms the model's growth from a chloride, or of a silicide or an aluminide.", "The model also missed our pass mark on published processes for Co, Cu, Ni, Pt, W and four nitrides, with no silicide or aluminide among them. They were listed beforehand, but the model was then changed after runs on closely related cycles, and a few weren't calculated. In rev-vdW-DF2 it grew the metal in 13 of 15 that did (7 if every adsorbate crowds every other, and 4 in RPBE), though two of those were only a Cu precursor's own decomposition. The count stayed at 13 until more of nitrogen's steps were added, which made it 14, but that came after these results had been seen, so the gain is no test. It grew the metal in just 2 of 12 more that had been set aside as poorer tests. It grew a conducting nitride in 2 of 10 that did, and only from 450 °C. Of 28 that gave an oxide, another nitride or nothing, it wrongly grew the conductor in 11 (4 with that crowding), and nothing in 14. With O₂ or O₃ as the only co-reactant, all 12 processes of Co, Cu, Ni and W really gave oxides, but it gave the metal in 7. It was off by a mean 122 K (23% of the absolute temperature; +89 K with its sign) in 11 lowest reported temperatures of growth, most of all on the nitrides, against 79 K for guessing their median. In 11 temperatures of decomposition, many only bounds and none on Cu or Ni, it was off by 264 K (51%; +264 K), or 135 K (26%; +84 K) with graphite, against 66 K. Those figures count as 650 °C the 2 that didn't grow below that, and the 7 that didn't decompose (1 with graphite).", "Against the tabulated enthalpies of 26 whole reactions of 12 precursors (halides, carbonyls and RuO₄), for each molecule of precursor, the mean absolute error was 1.57 eV (47% of the mean size) in rev-vdW-DF2, 1.59 (47%) in r²SCAN+rVV10, 1.94 (57%) in optB88-vdW and 1.76 (52%) in RPBE. Every one was too far uphill in every method, so the methods' spread doesn't show this error. VASP repeated three of them in all but RPBE, and was a further 0.05 to 0.36 eV uphill (2% to 13% of the error). In rev-vdW-DF2, 93 differences between them of over 0.3 eV (5.1 on average) were 15% off, and 95% had the right sign. So rev-vdW-DF2 missed our pass mark (0.5 eV and 15%). For 3 that burn two precursors' ligands, the mean absolute error was 5.53 eV (8.9% of the mean size) in rev-vdW-DF2, 4.46 (7.1%) in r²SCAN+rVV10, 5.67 (9.1%) in optB88-vdW and 4.88 (7.8%) in RPBE. So rev-vdW-DF2 missed our pass mark (the same).", "Against 15 barriers of small molecules on Ru, Rh, Ir and NiAl, derived from measurements (three are those of functionals that match molecular beams, one of them RPBE), the mean absolute error was 0.41 eV (46% of the mean size) in rev-vdW-DF2, 0.50 (55%) in r²SCAN+rVV10, 0.35 (39%) in optB88-vdW and 0.16 (18%) in RPBE. On average rev-vdW-DF2 put the 7 from the gas 0.56 eV (77%) too low, the 5 splittings on the surface 0.29 eV (31%) too low and the 3 recombinations 0.28 eV (22%) too high. In rev-vdW-DF2, 29 differences between them of over 0.2 eV (0.87 on average) were 58% off, and 86% had the right sign. So rev-vdW-DF2 missed our pass mark (0.2 eV and 25%, with differences under 50% off and 85% right in sign). RPBE met it. Trends between faces are barely tested. No measured case had a halogen, a precursor or a large ligand, or was on Mo or a silicide.", "Against 9 binding energies of H, O and small molecules on Ru, Rh and Ir, derived from measurements, the mean absolute error was 0.33 eV (29% of the mean size) in rev-vdW-DF2, 0.49 (43%) in r²SCAN+rVV10, 0.33 (29%) in optB88-vdW and 0.29 (25%) in RPBE. In rev-vdW-DF2, all of them were too strong. RPBE's error is mostly that of NH₃ and two alkanes, which it binds too weakly or not at all. In rev-vdW-DF2, 7 differences between them of over 0.2 eV (0.61 on average) were 25% off, and 100% had the right sign. So rev-vdW-DF2 missed our pass mark (0.2 eV and 25%, with differences under 50% off and 85% right in sign). Trends between faces are barely tested. No measured case had a halogen, a precursor or a large ligand, or was on Mo or a compound."], "this_network": {"fragments": 51, "steps": {"with a saddle": 74, "with no saddle on their lowest proposed path": 3, "with an estimated top": 4, "dropped, since a fragment of theirs falls apart by itself": 1}, "layers": 11}, "how_steps_are_given": "Each functional's list is the reaction energy and the barrier (electronic, in eV), and log10 of the rate constant per second at 200, 300 and 400 °C. All are for the bare face, and count from reactants that lie apart, so crowding changes them. A rate is the constant times each reactant's coverage, and a landing's is for one site at its dose's pressure. The bonds and the prefactor are rev-vdW-DF2's, and the prefactor goes with the electronic barrier at 300 °C. The lists of fastest steps rank only scissions, chosen transfers and desorption, and not additions or most other reverse steps, which may be faster.", "cycle": {"simulation": "rev-vdW-DF2's at 400 °C", "outcome": "no growth of W, with solid W17O47 favoured", "route": "A closed route for one unit of film, which doesn't run at any useful rate. It's pieced together from the commonest steps in any of that simulation's cycles, with a preference for taking up a co-reactant and for ordinary by-products.", "net": {"reaction": "WCl6(g) + 3 HCHO(g) → W(s) + 3 CO(g) + 6 HCl(g)", "electronic energy, and free energy at 200, 300 and 400 °C with each gas at 1 bar, in eV": {"rev-vdW-DF2": [2.52, -1.36, -2.06, -2.75], "r²SCAN+rVV10": [2.53, -1.34, -2.04, -2.74], "optB88-vdW": [2.79, -1.08, -1.78, -2.48], "RPBE": [1.8, -2.07, -2.77, -3.47]}, "agreement": "The functionals agree on the sign at 300 °C, where they differ by up to 0.99 eV, or 46% of its mean size.", "by_other_methods": {"about": "Enthalpy at 298 K, partly from measurement. The gases and the solid's free atoms are in each method, in Gaussians, with rev-vdW-DF2's vibrations. The atoms condense by their elements' measured enthalpies of sublimation (CRC Handbook, 2000), and a compound forms from its elements in rev-vdW-DF2. It has no spin–orbit coupling, whose lowering of a heavy atom would put deposition further downhill. No rate or simulation uses it. Against the tabulated enthalpies of 12 reductions of gaseous halides and oxides by H₂, the mean absolute error was 0.46 eV (20% of the mean size) in ωB97M-V, 0.55 (23%) in ωB97M(2) and 0.35 (15%) in CCSD(T). So ωB97M-V missed our pass mark (0.5 eV and 15%). On the 26 reactions by which the slabs' methods were checked, the mean absolute error was 0.72 eV (21% of the mean size) in ωB97M-V, 0.85 (25%) in ωB97M(2) and 0.32 (9.4%) in CCSD(T). On the 3 that burn ligands, the mean absolute error was 1.68 eV (2.7% of the mean size) in ωB97M-V, 1.68 (2.7%) in ωB97M(2) and 0.32 (2.1%) in CCSD(T) (on the 1 that gave a value). No scored case had Rh or Ir.", "enthalpy_at_25_°C_eV": {"CCSD(T)": -0.22, "ωB97M-V": -0.44, "ωB97M(2)": 0.25}}}, "doses": [{"dose": "WCl6", "sum": "WCl6(g) → W(s) + 6 Cl*", "steps": [{"step": "WCl6(g) → WCl6*", "rev-vdW-DF2": [-3.15, 0.0, 3.6, 3.6, 3.5], "r²SCAN+rVV10": [-3.8, 0.0, 3.6, 3.6, 3.5], "optB88-vdW": [-3.18, 0.0, 3.6, 3.6, 3.5], "RPBE": [-1.64, 0.0, 3.6, 3.6, 3.5]}, {"step": "WCl6* → WCl5* + Cl*", "rev-vdW-DF2": [-3.97, 0.14, 11.3, 11.6, 11.7], "r²SCAN+rVV10": [-4.12, 0.13, 11.4, 11.7, 11.8], "optB88-vdW": [-3.73, 0.11, 11.7, 11.9, 12.0], "RPBE": [-3.22, 0.0, 13.0, 13.1, 13.0], "bonds_at_the_saddle": "W–Cl 3.34 Å", "log10_prefactor": 12.8}, {"step": "WCl5* → WCl4* + Cl*, with no saddle by assumption", "note": "Many starts of WCl5* fell apart as they relaxed on the learned potential PET-MAD, so the simulation lets it split and rejoin with no saddle, beside any path that has one. DFT didn't test that.", "reaction_energy_eV": {"rev-vdW-DF2": -0.87, "r²SCAN+rVV10": -0.96, "optB88-vdW": -0.84, "RPBE": -0.74}}, {"step": "WCl4* → WCl3* + Cl*", "note": "In DFT further bonds parted beyond its top.", "rev-vdW-DF2": [-0.52, 0.02, 12.6, 12.6, 12.6], "r²SCAN+rVV10": [-0.58, 0.0, 12.8, 12.8, 12.8], "optB88-vdW": [-0.53, 0.03, 12.5, 12.5, 12.6], "RPBE": [-0.84, 0.07, 12.1, 12.2, 12.3], "bonds_at_the_saddle": "W–Cl 2.79 Å", "log10_prefactor": 12.8}, {"step": "WCl3* → WCl2* + Cl*", "rev-vdW-DF2": [-0.89, 0.41, 8.5, 9.3, 9.8], "r²SCAN+rVV10": [-1.0, 0.43, 8.3, 9.1, 9.6], "optB88-vdW": [-0.84, 0.41, 8.5, 9.3, 9.8], "RPBE": [-0.68, 0.56, 6.9, 7.9, 8.6], "bonds_at_the_saddle": "W–Cl 2.46 Å", "log10_prefactor": 12.8}, {"step": "WCl2* → WCl* + Cl*", "rev-vdW-DF2": [0.08, 0.74, 5.3, 6.7, 7.7], "r²SCAN+rVV10": [-0.05, 0.8, 4.7, 6.2, 7.3], "optB88-vdW": [0.09, 0.75, 5.3, 6.7, 7.7], "RPBE": [-0.1, 0.79, 4.8, 6.3, 7.3], "bonds_at_the_saddle": "W–Cl 3.09 Å", "log10_prefactor": 13.2}, {"step": "WCl* → W* + Cl*", "rev-vdW-DF2": [-0.03, 0.47, 7.5, 8.4, 9.0], "r²SCAN+rVV10": [-0.03, 0.55, 6.6, 7.6, 8.3], "optB88-vdW": [0.03, 0.49, 7.3, 8.2, 8.8], "RPBE": [0.32, 0.77, 4.3, 5.7, 6.7], "bonds_at_the_saddle": "W–Cl 2.92 Å", "log10_prefactor": 12.5}, {"step": "W* → W(s)", "reaction_energy_eV": {"rev-vdW-DF2": -1.3, "r²SCAN+rVV10": -1.36, "optB88-vdW": -1.22, "RPBE": -1.2}}]}, {"dose": "HCHO", "sum": "3 HCHO(g) + 6 Cl* → 3 CO(g) + 6 HCl(g)", "steps": [{"step": "HCHO(g) → HCHO*", "times": "3", "rev-vdW-DF2": [-2.47, 0.0, 5.2, 5.1, 5.1], "r²SCAN+rVV10": [-2.85, 0.0, 5.2, 5.1, 5.1], "optB88-vdW": [-2.38, 0.0, 5.2, 5.1, 5.1], "RPBE": [-1.67, 0.0, 5.2, 5.1, 5.1]}, {"step": "HCHO* → HCO* + H*", "times": "3", "rev-vdW-DF2": [-0.59, 0.33, 10.6, 11.0, 11.4], "r²SCAN+rVV10": [-0.68, 0.34, 10.5, 11.0, 11.4], "optB88-vdW": [-0.57, 0.37, 10.2, 10.7, 11.1], "RPBE": [-0.58, 0.35, 10.4, 10.9, 11.3], "bonds_at_the_saddle": "C–H 1.61 Å", "log10_prefactor": 14.0}, {"step": "HCO* → CO* + H*", "times": "3", "rev-vdW-DF2": [-0.02, 0.92, 5.1, 6.6, 7.7], "r²SCAN+rVV10": [-0.12, 0.94, 4.9, 6.5, 7.6], "optB88-vdW": [0.01, 0.96, 4.6, 6.2, 7.4], "RPBE": [-0.18, 0.79, 6.4, 7.7, 8.7], "bonds_at_the_saddle": "C–H 1.45 Å", "log10_prefactor": 14.7}, {"step": "CO* → CO(g)", "times": "3", "rev-vdW-DF2": [2.05, 2.05, -5.1, -1.4, 1.2], "r²SCAN+rVV10": [2.33, 2.33, -8.1, -3.9, -1.0], "optB88-vdW": [1.95, 1.95, -4.0, -0.5, 1.9], "RPBE": [1.52, 1.52, 0.5, 3.2, 5.1], "log10_prefactor": 16.6}, {"step": "Cl* + H* → HCl*", "times": "6", "rev-vdW-DF2": [2.37, 2.38, -10.8, -6.2, -2.9], "r²SCAN+rVV10": [2.64, 2.66, -13.6, -8.5, -4.9], "optB88-vdW": [2.32, 2.33, -10.2, -5.7, -2.5], "RPBE": [2.18, 2.19, -8.7, -4.5, -1.5], "bonds_at_the_saddle": "Cl–H 1.32 Å", "log10_prefactor": 14.8}, {"step": "HCl* → HCl(g)", "times": "6", "rev-vdW-DF2": [0.34, 0.34, 10.9, 11.4, 11.7], "r²SCAN+rVV10": [0.43, 0.43, 10.0, 10.6, 11.1], "optB88-vdW": [0.35, 0.35, 10.8, 11.3, 11.6], "RPBE": [-0.07, 0.0, 13.0, 13.1, 13.1], "log10_prefactor": 14.4}]}]}, "competing_reactions": {"fastest_steps_of_each_reactant_and_ligand": {"WCl6*": [{"step": "WCl6* → WCl4* + 2 Cl*, with no saddle by assumption", "note": "Many starts of WCl6* fell apart as they relaxed on the learned potential PET-MAD, so the simulation lets it split and rejoin with no saddle, beside any path that has one. DFT didn't test that.", "reaction_energy_eV": {"rev-vdW-DF2": -4.83, "r²SCAN+rVV10": -5.08, "optB88-vdW": -4.57, "RPBE": -3.95}}, {"step": "WCl6* → WCl5* + Cl*", "values": "as above"}, {"step": "WCl6* + H* → WCl5* + HCl*", "note": "Its top isn't a converged saddle, but is held where a learned potential's was. In DFT further bonds parted beyond its top.", "rev-vdW-DF2": [-1.59, 7.3, 8.2, 8.9], "r²SCAN+rVV10": [-1.48, 0.39, 8.5, 9.2, 9.8], "optB88-vdW": [-1.42, 0.52, 7.1, 8.1, 8.8], "RPBE": [-1.04, 0.42, 8.2, 9.0, 9.6], "log10_prefactor": 12.7}, {"step": "WCl6* → WCl6(g)", "rev-vdW-DF2": [3.15, 3.15, -17.0, -11.4, -7.4], "r²SCAN+rVV10": [3.8, 3.8, -24.0, -17.1, -12.3], "optB88-vdW": [3.18, 3.18, -17.4, -11.7, -7.7], "RPBE": [1.64, 1.64, -1.0, 1.9, 3.8], "log10_prefactor": 16.3}], "HCHO*": [{"step": "HCHO* → HCO* + H*", "values": "as above"}, {"step": "HCHO* → CH2* + O*", "rev-vdW-DF2": [-1.69, 0.31, 10.3, 10.8, 11.2], "r²SCAN+rVV10": [-1.81, 0.35, 9.9, 10.5, 10.9], "optB88-vdW": [-1.68, 0.29, 10.4, 10.9, 11.3], "RPBE": [-1.63, 0.32, 10.2, 10.7, 11.1], "bonds_at_the_saddle": "C–O 1.86 Å", "log10_prefactor": 13.5}, {"step": "HCHO* → HCHO(g)", "rev-vdW-DF2": [2.47, 2.47, -8.6, -4.1, -1.0], "r²SCAN+rVV10": [2.85, 2.85, -12.6, -7.4, -3.8], "optB88-vdW": [2.38, 2.38, -7.6, -3.3, -0.3], "RPBE": [1.67, 1.67, 0.0, 3.0, 5.1], "log10_prefactor": 17.6}]}, "the_precursor_alone": {"about": "One dose and purge of the precursor on the clean face at 400 °C, in rev-vdW-DF2's simulation.", "gases_given_off_less_taken_up_per_nm2": {"WCl6(g)": -16, "WCl5(g)": 14, "Cl2(g)": 6.8, "WCl4(g)": 0.17}, "left_on_each_nm2": {"Cl*": 10}, "doubt": "For its gases to leave at 400 °C, the model's crowding has to weaken their binding: WCl5's by at least 3.1 eV and Cl2's by at least 3.4 eV. On a real face they may stay, or react in another way.", "one_of_its_routes": "WCl6(g) → WCl5(g) + 1/2 Cl2(g)", "steps": [{"step": "WCl6(g) → WCl6*", "values": "as above"}, {"step": "WCl6* → WCl5* + Cl*", "values": "as above"}, {"step": "WCl5* → WCl5(g)", "rev-vdW-DF2": [5.7, 5.7, -41.7, -31.3, -24.0], "r²SCAN+rVV10": [6.14, 6.14, -46.4, -35.2, -27.3], "optB88-vdW": [5.54, 5.54, -40.0, -29.9, -22.8], "RPBE": [3.6, 3.6, -19.3, -12.8, -8.3], "log10_prefactor": 18.8}, {"step": "2 Cl* → Cl2(g)", "times": "1/2", "note": "No minimum was found for Cl2*, whose pieces stand for it.", "rev-vdW-DF2": [5.7, 5.7, -43.9, -33.5, -26.2], "r²SCAN+rVV10": [6.27, 6.27, -50.1, -38.6, -30.5], "optB88-vdW": [5.64, 5.64, -43.4, -33.0, -25.8], "RPBE": [4.76, 4.76, -34.0, -25.3, -19.2], "log10_prefactor": 16.6}]}, "by_thermodynamics": {"about": "Each reactant's most favourable overall reaction by itself or with the film, whatever its rate, among the calculated solids and this network's gases, by rev-vdW-DF2's free energy at 300 °C.", "WCl6": {"reaction": "W(s) + WCl6(g) → 2 WCl3(s)", "electronic energy, and free energy at 200, 300 and 400 °C with each gas at 1 bar, in eV": {"rev-vdW-DF2": [-1.17, -0.21, -0.03, 0.16], "r²SCAN+rVV10": [-1.44, -0.48, -0.29, -0.11], "optB88-vdW": [-1.47, -0.32, -0.14], "RPBE": [0.65, 1.61, 1.8, 1.98]}}, "HCHO": {"reaction": "1.362 W(s) + HCHO(g) → 0.02128 W17O47(s) + WC(s) + H2(g)", "electronic energy, and free energy at 200, 300 and 400 °C with each gas at 1 bar, in eV": {"rev-vdW-DF2": [-2.45, -2.29, -2.23, -2.17], "r²SCAN+rVV10": [-2.53, -2.37, -2.31, -2.25], "optB88-vdW": [-2.52, -2.36, -2.3, -2.24], "RPBE": [-1.68, -1.52, -1.45, -1.39]}, "agreement": "The functionals agree on the sign at 300 °C, where they differ by up to 0.86 eV, or 41% of its mean size."}}, "decomposition_in_the_gas": {"method": "Single points in Gaussian bases in our DFT code, on PBE0-D3(BJ) structures, for the single steps that a search with the learned potential OrbMol-v2 found likeliest. Saddles have transition-state theory's rates, and bonds that break without one a ceiling, from rejoining at every collision. The rates are for 10 Pa of the vapour in 100 Pa of N2, and are forward ones alone, so less is lost where the products rejoin. Surfaces, chains and routes of several steps aren't counted, and can be far faster. Against 5 measured rates of silanes' and aluminium alkyls' eliminations at high pressure, the rates were off by a mean factor of 18.1 in ωB97M-V, 19.8 in PBE0-D3(BJ) and 86.0 in r²SCAN-D4. As free-energy barriers, in ωB97M-V, 8 differences between them of over 0.2 eV (0.68 on average) were 29% off, and 100% had the right sign. So ωB97M-V missed our pass mark (tenfold, with differences under 50% off and 85% right in sign). No transition metal's rate was checked, nor the slowing at low pressure. These rates aren't in the simulation.", "WCl6": {"fastest_at_400_°C": "WCl6 → WCl5 + Cl", "log10 of a ceiling on the calculated channels' forward rate per second at 200, 300 and 400 °C": {"ωB97M-V": [-2.4, 0.5, 2.3], "PBE0-D3(BJ)": [-5.5, -1.7, 0.7], "r²SCAN-D4": [-8.5, -4.0, -1.0], "ωB97M(2)": [-4.7, -1.1, 1.1], "CCSD(T)": [-3.7, -0.4, 1.6]}}, "HCHO": {"fastest_at_400_°C": "HCHO → CO + H2", "log10 of the calculated channels' forward rate per second at 200, 300 and 400 °C": {"ωB97M-V": [-27.2, -20.6, -16.0], "PBE0-D3(BJ)": [-26.6, -20.1, -15.5], "r²SCAN-D4": [-25.1, -18.9, -14.5], "ωB97M(2)": [-28.1, -21.3, -16.5], "CCSD(T)": [-27.1, -20.5, -15.9]}}}}, "simulated_growth": {"about": "Simulated every 25 °C. Growth is the metal's atoms a nm² in the last cycle, and counts from 0.15. It's unlimited, as in chemical vapour deposition, if it's over 30 or if a dose of the precursor by itself still deposits over a quarter as much after 200 to 1,900 s of it, on the shared steps, which lack any traps or routes that this cycle's add. That deposit may then still be changing, by tenfold or more. What one reactant deposits otherwise is named at about that share, and etching is a net loss of the metal. Such rates assume an endless supply of gas. Self-limited growth needn't be saturated, since the cycle may clear the residues that stop a reactant by itself. A window is where growth is self-limited, the metal's share of the deposit is within 9 at.% of the film's, the precursor doesn't go on depositing with its residues, and no foreign solid is named. One is named only if it's favoured at the end of every dose (in unlimited growth, of the precursor's), among the elements and the incomplete set of compounds, nearly all binary, that were calculated. The face also has to hold over one atom a nm² of each of its foreign elements, even if only in whole ligands, so a solid may be favoured within a window too. Of several, the one that gains most for each of its atoms is named, though another may be more stable. All four functionals put every checked deposition from a halide, a carbonyl or RuO4 too far uphill, by about half of its enthalpy's mean size, so a lack of growth, or etching, may be false even where they agree.", "doubt": "WCl5 leaves as fast as its vapour pressure in the model allows at 50 °C in optB88-vdW. That rate is an upper bound, and the pressure can be several powers of ten off, so any etching, onset or end of growth there is unsure. Near or below the simulated amounts of O*, DFT's layers rebuild the face or react, so their saturation is unsure, and a real face may go on reacting.", "rev-vdW-DF2": {"outcomes": {"50 to 75 °C": "no growth of W, with solid WCl4 favoured", "100 °C": "no growth of W, with solid C favoured", "125 to 525 °C": "no growth of W, with solid W17O47 favoured", "550 to 625 °C": "no growth of W", "650 °C": "etching"}, "°C": [100, 150, 200, 250, 300, 350, 400], "W in a cycle": [0, 0, 0, 0, 0, 0, 0], "W from the precursor alone": [0, 0, 0, 0, 0, 0, 0], "at_400_°C_where_the_cycles_give_no_growth": {"left_on_each_nm2": {"O*": 14}}}, "r²SCAN+rVV10": {"outcomes": {"50 to 100 °C": "no growth of W, with solid WCl4 favoured", "125 to 150 °C": "no growth of W, with solid C favoured", "175 to 650 °C": "no growth of W, with solid W17O47 favoured"}, "°C": [100, 150, 200, 250, 300, 350, 400], "W in a cycle": [0, 0, 0, 0, 0, 0, 0], "W from the precursor alone": [0, 0, 0, 0, 0, 0, 0], "at_400_°C_where_the_cycles_give_no_growth": {"left_on_each_nm2": {"O*": 14}}}, "optB88-vdW": {"outcomes": {"50 to 75 °C": "no growth of W, with solid C favoured", "100 °C": "no growth of W, with solid WCl4 favoured", "125 °C": "no growth of W, with solid C favoured", "150 to 600 °C": "no growth of W, with solid W17O47 favoured", "625 to 650 °C": "etching"}, "°C": [100, 150, 200, 250, 300, 350, 400], "W in a cycle": [0, 0, 0, 0, 0, 0, 0], "W from the precursor alone": [0, 0, 0, 0, 0, 0, 0], "at_400_°C_where_the_cycles_give_no_growth": {"left_on_each_nm2": {"O*": 14}}}, "RPBE": {"outcomes": {"50 to 150 °C": "no growth of W, with solid WCl2 favoured", "175 to 500 °C": "no growth of W, with solid C favoured", "525 to 550 °C": "etching, with solid C favoured", "575 to 650 °C": "etching, with solid WC favoured"}, "°C": [100, 150, 200, 250, 300, 350, 400], "W in a cycle": [0, 0, 0, 0, 0, 0, 0], "W from the precursor alone": [0, 0, 0, 0, 0, -0.012, -0.24], "still_changing_in_the_last_cycle": "450 °C", "at_400_°C_where_the_cycles_give_no_growth": {"left_on_each_nm2": {"O*": 7.2, "C2*": 3.4}}}, "rev-vdW-DF2, if every adsorbate crowds every other": {"50 to 125 °C": "no growth of W, with solid WCl4 favoured", "150 to 175 °C": "no growth of W, with solid C favoured", "200 to 650 °C": "no growth of W, with solid W17O47 favoured"}, "rev-vdW-DF2, if a metal atom can join or leave the film with one halogen, as at a kink": {"50 to 75 °C": "no growth of W, with solid WCl4 favoured", "100 °C": "no growth of W, with solid C favoured", "125 to 525 °C": "no growth of W, with solid W17O47 favoured", "550 to 575 °C": "no growth of W", "600 to 650 °C": "etching"}}, "one_simulated_cycle": {"about": "Cycle 69 of rev-vdW-DF2's simulation at 400 °C, on each nm². Only the largest amounts are given.", "doses": [{"dose": "WCl6", "gases_given_off_less_taken_up": {}, "left_after_its_purge": {"O*": 14}}, {"dose": "HCHO", "gases_given_off_less_taken_up": {"HCHO(g)": -940, "H2(g)": 940, "CO(g)": 940}, "left_after_its_purge": {"O*": 14}}]}, "simulated_window_up_to_400_°C": {"rev-vdW-DF2": "none", "r²SCAN+rVV10": "none", "optB88-vdW": "none", "RPBE": "none", "agreement": "No functional has one.", "rev-vdW-DF2, if every adsorbate crowds every other": "none", "rev-vdW-DF2, if a metal atom can join or leave the film with one halogen, as at a kink": "none"}}